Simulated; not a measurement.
{"formula": "TbMo6Se8", "space_group": "R-3", "property": "core-level binding energy in X-ray photoemission", "of": {"line": "Mo 3d5/2"}, "method": {"name": "HSE06 without the valence electrons' spin–orbit coupling, with a core electron lifted to the Fermi level on one atom in a supercell of 30 atoms, and the valence electrons relaxed (ΔSCF)", "program": "our DFT code", "known_error": "In our tests without moments, this calculation in HSE06 put 15 measured lines of elements past Ti too low by 0.4 to 2.8 eV, so only differences between one element's crystals should be set against measurements."}, "notes": ["The energies are the calculation's own, with no measured line to set their scale. In the supercell, our DFT code's search for a lower state of the electrons was off. Satellites, vibrations and surfaces are left out.", "The remaining notes are on the crystal's structure and ground state.", "Tb is calculated as trivalent, with its 4f electrons held in the core, so their moment and levels are left out. Its PAW file is pslibrary's, regenerated with an added f projector that was set by agreement with VASP."], "values": {"binding_energy_from_the_fermi_level_eV": 226.22, "counted_from": "the Fermi level"}, "structure": {"cell": {"a": 9.507, "c": 11.843}, "sites": [["Tb", "3a", 0, 0, 0], ["Mo", "18f", 0.0172, 0.1693, 0.4065], ["Se", "6c", 0, 0, 0.2375], ["Se", "18f", 0.0053, 0.627, 0.7487]], "relaxed_in": "r²SCAN", "starting_structure": "a calculated one from the Materials Project"}, "ground_state": {"method": "r²SCAN", "program": "our DFT code", "energy_above_hull_meV_per_atom": 10, "magnetic_order_without_4f_moments": "none"}, "notes_on_the_results": {"notes": ["The same calculation in plain r²SCAN gives 227.94 eV. Part of that difference is the core's own, and alike in all of the element's crystals.", "The remaining notes are on the crystal's structure and ground state.", "The ground state's Fermi level lies about 0.2 eV below a gap of about 0.9 eV, with 1 hole between them for every 15 atoms."]}, "run_times": {"this_property": ["Our DFT code, HSE06 single point (15 atoms, 100 k-points): 5.5 min on 16 vCPUs (AMD EPYC).", "Our DFT code, HSE06 ΔSCF core-level binding energy from a ground state and a spin-polarised core-hole run (30 atoms, 50 k-points): 1.7 h on 32 vCPUs (Intel Xeon).", "Our DFT code, r²SCAN single point (15 atoms, 100 k-points): 25 s on 4 vCPUs (AMD EPYC).", "Our DFT code, r²SCAN ΔSCF core-level binding energy from a ground state and a spin-polarised core-hole run (30 atoms, 50 k-points): 3.9 min on 16 vCPUs (AMD EPYC).", "Together these used 58 vCPU-hours."]}}